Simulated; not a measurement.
{"formula": "LaTiBi3", "space_group": "Pbcm", "property": "orbital make-up of the electronic states", "method": {"name": "r²SCAN+rVV10, with Löwdin's projections of the states", "program": "our DFT code", "known_error": "In our tests on 61 crystals, our DFT code and VASP agreed within 0.05 eV on a centre and 1 point on a share nine times in ten, but another choice of orbitals often changes a share by 10 to 60% of itself, and typically moves a centre by 0.1 eV, or by 0.3 for an early metal's d and 0.7 for a metal's p."}, "notes": ["Our DFT code projects the states on free atoms' orbitals, made orthogonal by Löwdin's method, and our own script averages over energy, so counts and shares are approximate.", "A shell's centre is the mean energy of the middle 80% of its filled states, over all its element's atoms, and its marks are the means around their 10% and 90% points. Its count includes its share of the bonds, so a formally empty shell has one too.", "Energies are from the Fermi level, and states are counted down to −12 eV, or −17 for La 5d, Ti 3d, Bi 6s and Bi 6p. A shell may have gaps between its marks, so its centre is a mean and needn't be a level. Weight in a distant band can pull a mark far out, and the centre too.", "Densities of states are of both spins, and are converged to about 5%, except beside narrow peaks and in dips. Those at the Fermi level are averaged over about 0.1 eV, so beside a steep edge they take in its tail.", "The rest of the states lies in shells that aren't named, such as most elements' outer s, or in no orbital, as between the atoms. Most metals' empty p shells aren't projected on, so their neighbours' counts and shares take in part of that weight.", "The d shell of La is wide enough to take in part of the neighbours' states, so its weight in the filled states and at the Fermi level can be too high.", "The f shell of La is empty in the free atom, so its count is mixed in from other states, and its weight in the filled states and at the Fermi level depends much on the projection.", "These states are calculated without spin–orbit coupling, which would split Bi 6p."], "values": {"filled_shells": {"La 5d": {"electrons_per_atom": 2.1, "centre_eV": null, "lower_mark_eV": null, "upper_mark_eV": -0.6}, "La 4f": {"electrons_per_atom": 0.2, "centre_eV": -1.5, "lower_mark_eV": -4.6, "upper_mark_eV": -0.3}, "Ti 3d": {"electrons_per_atom": 2.9, "centre_eV": -1.5, "lower_mark_eV": -4.4, "upper_mark_eV": -0.3}, "Bi 6s": {"electrons_per_atom": 1.7, "centre_eV": -10.84, "lower_mark_eV": -12.0, "upper_mark_eV": -8.2}, "Bi 6p": {"electrons_per_atom": 3.4, "centre_eV": -2.46, "lower_mark_eV": -4.5, "upper_mark_eV": -0.9}}, "states_at_the_fermi_level_per_eV_per_atom": 0.44, "mean_states_per_eV_per_atom_in_ranges_from_the_fermi_level": {"−1.5 to 0 eV": 0.67, "−0.3 to 0 eV": 0.49, "0 to 0.3 eV": 0.39, "0 to 1.5 eV": 0.86}, "shares_at_the_fermi_level_percent": {"Ti 3d": 43, "Bi 6p": 34, "La 5d": 14, "La 4f": 3, "Bi 6s": 3, "the rest": 3}, "states_at_the_fermi_level_per_eV_per_atom_of_its_element": {"La 5d": 0.31, "La 4f": 0.074, "Ti 3d": 0.95, "Bi 6s": 0.019, "Bi 6p": 0.25}}, "structure": {"cell": {"a": 13.77, "b": 6.563, "c": 6.359}, "sites": [["La", "4d", 0.1882, 0.0095, 0.25], ["Ti", "4c", 0.5885, 0.25, 0], ["Bi", "4c", 0.9974, 0.25, 0], ["Bi", "4d", 0.2741, 0.517, 0.25], ["Bi", "4d", 0.4303, 0.1046, 0.25]], "relaxed_in": "r²SCAN+rVV10", "starting_structure": "a calculated one from the Alexandria database"}, "ground_state": {"method": "r²SCAN+rVV10", "program": "our DFT code", "energy_above_hull_meV_per_atom": 1, "magnetic_order": "none"}, "notes_on_the_results": {"notes": ["Part of La 5d lies far down, among the s bands, which pull its lower mark down to −8.3 eV, and can pull its centre too, which comes out at −2.32 eV, so neither is given as a value.", "Within 1.5 eV of the Fermi level the density of states, per eV and atom and averaged over about 0.1 eV, is highest (1.34) at +1.45 eV. Within 1.5 eV of the Fermi level it is lowest (0.37) at +0.15 eV."]}, "run_times": {"this_property": ["Our DFT code, r²SCAN+rVV10 single point with density of states (20 atoms, 108 k-points, 550-point k-mesh for the density of states): 54 s on 16 vCPUs (AMD EPYC)."]}}